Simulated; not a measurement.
{"formula": "Ba2Zn3AlSn4", "space_group": "P-4m2", "property": "relaxed structure and formation energy", "method": {"name": "r²SCAN", "program": "dft", "known_error": "On alloys and other crystals with few anions or none in our tests, it missed measured formation enthalpies by 0.05 eV per atom and volumes by 1.5% on average. Its competing phases and elements may have used any of our builds. Put on one zero, their energies agreed within 0.13 meV per atom in nine of ten, but about one magnetic run in fifty ended in another state."}, "notes": ["A learned potential took the relaxation's first steps, and DFT finished it. No distortion of lower symmetry was looked for, except any that an order of spins or orbitals brings, so the crystal may be unstable against one.", "The values with spin–orbit coupling rest on a further run, with no atom moved. All the others leave it out.", "The hull is built from a list of measured and predicted phases of these elements, in the same method. Most of those were relaxed by a learned potential and then loosely by DFT, which in a few left the potential's cell as it was.", "The states at the Fermi level are averaged over about 0.1 eV.", "A label such as Zn1 counts that element's sites, in the structure's order.", "The formation energy is relative to bcc Ba, hcp Zn, fcc Al and grey Sn.", "Our list of phases has no other structure of this formula, so none was compared.", "r²SCAN puts grey tin, the reference for Sn, about 0.1 eV per atom too far below white tin, the metal (against the real difference in Mehl et al., arXiv:2010.07168). So a metal's formation energy can be about 0.1 eV too high for each Sn atom, as our fit to measured intermetallics also finds, with a wide scatter. That changes its energy above the hull only where elemental Sn is a competing phase."], "values": {"formation_energy_eV_per_atom": -0.447, "energy_above_hull_meV_per_atom": 8, "cohesive_energy_eV_per_atom": 2.96, "band_gap_eV": 0.0, "states_at_fermi_level_per_eV_per_atom": 0.19, "unenhanced_sommerfeld_coefficient_mJ_per_K2_per_mol_of_atoms": 0.45, "density_g_per_cm3": 6.21, "volume_Å3_per_atom": 26.0, "magnetic_order": "none", "formation_energy_with_spin_orbit_eV_per_atom": -0.448, "band_gap_with_spin_orbit_eV": 0.0, "states_at_fermi_level_with_spin_orbit_per_eV_per_atom": 0.2, "dimensions_of_bonding": 3, "is_polar": false, "nearest_neighbours_Å": {"Zn–Sn": 2.69, "Al–Sn": 2.81, "Ba–Sn": 3.65}, "neighbours": {"Ba": "8 Sn (4 at 3.65 and 4 at 3.71 Å), 6 Zn (4 at 3.67 and 2 at 3.68 Å) and 2 Al at 3.68 Å [1 more Sn at 4.24 Å]", "Zn1": "4 Sn at 2.81 Å, 4 Al at 3.40 Å and 4 Ba at 3.68 Å", "Zn2": "5 Sn (1 at 2.69 and 4 at 2.82 Å) and 4 Ba at 3.67 Å", "Al": "4 Sn at 2.81 Å, 4 Zn at 3.40 Å and 4 Ba at 3.68 Å", "Sn1 and Sn2": "4 Zn at 2.82 Å, 4 Sn at 3.40 Å and 4 Ba at 3.71 Å [distorted cuboctahedron]", "Sn3": "3 Zn (1 at 2.69 and 2 at 2.81 Å), 2 Al at 2.81 Å and 4 Ba at 3.65 Å [1 more Ba at 4.24 Å]"}, "lowest_mixture_of_other_formulas": [{"formula": "BaZn2Sn2", "space_group": "P4/nmm", "share_of_atoms": 0.75, "formation_energy_eV_per_atom": -0.467, "structure_is_from": "the Materials Project"}, {"formula": "BaSn2", "space_group": "P-3m1", "share_of_atoms": 0.15, "formation_energy_eV_per_atom": -0.696, "structure_is_from": "the Materials Project"}, {"formula": "Al", "share_of_atoms": 0.1}], "energy_above_that_mixture_meV_per_atom": 8}, "structure": {"cell": {"a": 4.812, "c": 11.227}, "sites": [["Ba", "2g", 0, 0.5, 0.248], ["Zn", "1a", 0, 0, 0], ["Zn", "2g", 0, 0.5, 0.6305], ["Al", "1b", 0.5, 0.5, 0], ["Sn", "1c", 0.5, 0.5, 0.5], ["Sn", "1d", 0, 0, 0.5], ["Sn", "2g", 0, 0.5, 0.8704]], "relaxed_in": "r²SCAN", "before_relaxation": {"source": "a calculated one from the Alexandria database", "space_group": "P-4m2", "cell": {"a": 4.829, "c": 11.406}, "sites": [["Ba", "2g", 0, 0.5, 0.2467], ["Zn", "1a", 0, 0, 0], ["Zn", "2g", 0, 0.5, 0.6329], ["Al", "1b", 0.5, 0.5, 0], ["Sn", "1c", 0.5, 0.5, 0.5], ["Sn", "1d", 0, 0, 0.5], ["Sn", "2g", 0, 0.5, 0.8709]]}}, "notes_on_the_results": {"notes": ["No lower state came from starting with parallel spins."]}, "run_times": {"relaxation_and_ground_state": ["The learned potential PET-MAD, first guess at the structure, which DFT may not use (10 atoms): 12 s on 4 vCPUs (AMD EPYC).", "r²SCAN single point, 5 runs (10 atoms): from 10 s (128 k-points, light settings) to 25 s (384 k-points) on 4 vCPUs (AMD EPYC), summing to 85 s.", "r²SCAN relaxation (10 atoms, 144 k-points, 5 steps): 11 s on 16 vCPUs (AMD EPYC).", "r²SCAN single point with band energies (10 atoms, 192 k-points, bands at 104 k-points): 16 s on 16 vCPUs (AMD EPYC).", "r²SCAN single point with density of states (10 atoms, 72 k-points, 576-point k-mesh for the density of states): 31 s on 4 vCPUs (AMD EPYC).", "r²SCAN+SOC single point with density of states (10 atoms, 72 k-points, 576-point k-mesh for the density of states): 29 s on 16 vCPUs (AMD EPYC).", "Together these used 23 vCPU-minutes."]}}